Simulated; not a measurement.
{"formula": "Hf6ZnGa2", "space_group": "P-62m", "property": "Bader charges", "method": {"name": "r²SCAN, with Bader's analysis of the density", "program": "our DFT code", "known_error": "In our tests on over 100 crystals, our DFT code's and VASP's mean charges of an element differed by 0.01 e in the median, and by about 0.3 e at most, in perchlorates, where our DFT code's match a calculation with all the electrons."}, "notes": ["Sites are numbered by element in the order of the structure's list, and are given only where an element's atoms differ by 0.05 e or more.", "A Bader charge is not an oxidation state: in a salt it's usually smaller, and in an alloy it also counts how the atoms share the space.", "Our own script averages the atoms' charges, and gives any maximum of the density on a bond between two like atoms of a non-metal or metalloid to those atoms.", "Electrons between the atoms, as in an electride, count as an atom's unless the density has a maximum there.", "The values leave out spin–orbit coupling."], "structure": {"cell": {"a": 7.692, "c": 3.455}, "sites": [["Hf", "3f", 0.3969, 0, 0], ["Hf", "3g", 0.7323, 0, 0.5], ["Zn", "1a", 0, 0, 0], ["Ga", "2d", "1/3", "2/3", 0.5]], "relaxed_in": "r²SCAN", "starting_structure": "a calculated one from the Alexandria database"}, "values": {"mean_charges_e": {"Hf": 0.82, "Zn": -1.75, "Ga": -1.58}, "charges_of_unlike_sites_e": {"Hf1": 0.87, "Hf2": 0.77}, "mean_basin_volumes_Å3": {"Hf": 18.4, "Zn": 20.6, "Ga": 22.9}}, "ground_state": {"method": "r²SCAN", "program": "our DFT code", "energy_above_hull_meV_per_atom": 56, "magnetic_order": "none"}, "run_times": {"this_property": ["Our DFT code, r²SCAN single point with Bader charges (9 atoms, 686 k-points): 88 s on 4 vCPUs (Intel Xeon)."]}}